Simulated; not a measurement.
{"formula": "Tl2SrV3F12", "space_group": "C2/m", "property": "magnetic ground state among collinear orders", "method": {"name": "r²SCAN+U (U = 1 eV on V)", "program": "dft", "known_error": "On oxides and halides with a U in our tests, it told rightly whether a magnet has a net moment or is an antiferromagnet in 158 of 184, missed measured ordered moments by 0.3 μB on average, and gave an order to 10 of 11 that really have none. Its competing phases and elements may have used any of our builds. Put on one zero, their energies agreed within 0.13 meV per atom in nine of ten, but about one magnetic run in fifty ended in another state."}, "notes": ["The moments are spins alone, and a site's is that within a sphere whose radius is about 0.4 of its atom's shortest bond.", "A label such as V2 counts that element's sites, in the structure's order.", "The values with spin–orbit coupling rest on a further run, with no atom moved and the spins started along c. All the others leave it out.", "The polarisation is averaged over about 0.1 eV.", "With a U, an order of the d orbitals can distort a crystal far more than it really does."], "caution": "Some of these results are doubtful; see the notes after them.", "structure": {"cell": {"a": 12.798, "b": 7.488, "c": 6.967, "beta": 122.92}, "sites": [["Tl", "4i", 0.3573, 0, 0.5829], ["Sr", "2a", 0, 0, 0], ["V", "2c", 0, 0, 0.5], ["V", "4e", 0.25, 0.25, 0], ["F", "4i", 0.1341, 0, 0.4615], ["F", "4i", 0.3071, 0, 0.0532], ["F", "8j", 0.0736, 0.1787, 0.7453], ["F", "8j", 0.1816, 0.2114, 0.1934]], "relaxed_in": "r²SCAN+U (U = 1 eV on V)", "starting_structure": "a calculated one from the Alexandria database"}, "values": {"magnetic_order": "ferrimagnetic", "kind_of_order_is_decided_in_this_method": false, "net_moment_μB_per_formula_unit": 2.99, "magnetisation_T": 0.12, "site_moments_μB": {"V2": 1.89, "V1": -1.49}, "spin_polarisation_at_fermi_level_percent": 19, "whole_band_gap_of_the_insulating_spin_eV": 1.81, "with_spin_orbit": {"sizes_of_spin_moments_μB": {"V": {"from": 1.49, "to": 1.89}}, "net_spin_moment_μB_per_formula_unit": 2.99}, "without_it_on_the_same_k_points": {"sizes_of_spin_moments_μB": {"V": {"from": 1.49, "to": 1.89}}, "net_spin_moment_μB_per_formula_unit": 2.99}, "list_of_orders": [{"order": "the ground state's order (spins opposed in all of the V1–V2 pairs at 3.71 Å, none of the V2–V2 pairs at 3.74 Å, all of the V1–V2 pairs at 6.16 Å and none of the V2–V2 pairs at 6.40 Å)", "energy_meV_per_magnetic_atom": -0.9}, {"order": "spins opposed in all of the V1–V2 pairs at 3.71 Å, none of the V2–V2 pairs at 3.74 Å, none of the V1–V2 pairs at 6.16 Å and half of the V2–V2 pairs at 6.40 Å", "energy_meV_per_magnetic_atom": -0.8}, {"order": "spins opposed in half of the V1–V2 pairs at 3.71 Å, none of the V2–V2 pairs at 3.74 Å, half of the V1–V2 pairs at 6.16 Å and all of the V2–V2 pairs at 6.40 Å", "energy_meV_per_magnetic_atom": -0.4}, {"order": "parallel spins", "energy_meV_per_magnetic_atom": 0}, {"order": "spins opposed in half of the V1–V2 pairs at 3.71 Å, all of the V2–V2 pairs at 3.74 Å, half of the V1–V2 pairs at 6.16 Å and all of the V2–V2 pairs at 6.40 Å", "energy_meV_per_magnetic_atom": 54}]}, "ground_state": {"method": "r²SCAN+U", "program": "dft", "energy_above_hull_meV_per_atom": 11}, "notes_on_the_results": {"notes": ["By their coarse meshes of k-points, the list's energies can be several meV off.", "The crystal's relaxation moved far from the starting structure.", "The crystal's relaxation began in space group R-3m with 18 atoms in the primitive cell, and didn't keep that symmetry.", "The magnetic order is undecided, since the lowest states are too close to rank with confidence. One of them has opposed spins and no net moment, and the values are for another. Spins are opposed in all of the V1–V2 pairs at 3.71 Å and in none of the V2–V2 pairs at 3.74 Å. The pairs that F bridges at over 140° are V–F–V at 3.74 Å (144°), all parallel.", "This is the lowest state found from 24 collinear starts. The list's distances and energies, per V, are from rougher runs with fewer k-points, on one structure close to the final one. With the two compared states relaxed and with the full k-points, this state lies 0.8 meV per V below parallel spins. The list leaves out further states, from −0.3 up.", "Parallel spins gain 27 meV per V by a distortion that changes the crystal's symmetry, to which an opposed order led, and the comparison allows for that.", "The electrons with a U may settle in several states, and this is the lowest that a search found in this cell. The orbitals with a U have less symmetry than the starting structure, and the atoms were free to follow.", "The ground state's Fermi level lies about 0.3 eV above a gap of about 0.5 eV, with 1 electron between them for every 18 atoms, and about 0.3 eV below a gap of about 1.0 eV, with 2 holes between them for every 18 atoms. It is a half-metal, with its gap in the minority spin. The polarisation's average reaches an edge of that gap, so the polarisation isn't a half-metal's 100% in the other spin, and the crystal may only be near one.", "The crystal comes out as a metal with its U, which suits insulators: a U favours moments, and an order of charges or orbitals that would open a gap can be missed."]}}